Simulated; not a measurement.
{"material": "amorphous SiO₂/largely crystalline HfO₂ with an oxide layer of 75% Ho and 25% Ti", "family": "dipole layers between amorphous silica and largely crystalline hafnia", "design": {"dopant": "Ti", "codopant": "Ho", "share": 75}, "added_cations_1e14_per_cm2": {"Ho": 5.44, "Ti": 1.81}, "method": "Learned potentials made this structure. NEP89 quenched the two films, and PET-MAD relaxed them, and then, with every mass set to 25 u, melted the middle of the stack at 5000 K, held it at 3200 K for 4.5 ps, cooled it to 1400 K in 9 ps and then to 100 K, and relaxed it. r²SCAN in our DFT code at 500 eV (PAW, Γ point, dipole correction) then relaxed it for up to 12 steps, towards 0.12 eV/Å. Atoms tagged 0 stayed where the potentials put them, and those tagged 2 moved as one body. The undoped stacks' and crystalline oxides' values were calculated beforehand in our DFT code, with the same PAW files. A threshold shift is the vacuum step of a blank, which is the same stack with a layer of HfO₂, less this stack's. The learned potential is poor for open 4f shells, so it melted Y in place of Ho, and only the DFT relaxation tells the two apart. There Ho is trivalent, with its 4f electrons held in the core, so their levels are left out of the gap.", "check_against_measurements": "This method missed its check: for six elements, differences between mean shifts were 0.32 V off, where 0.25 was allowed and predicting no change gives 0.44. That supports a large change's direction, and not its size. The other quantities are unchecked. No measured shift was compared for Ho. Measured with Ti alone, in other stacks: about +0.25 V for 1 nm of its oxide (Maeng et al., Applied Physics Letters 96, 082905, 2010).", "limits": "There is no silicon channel, gate metal or fixed charge, and the layer was put at the interface by hand. The potentials have no explicit long-range electrostatics. PET-MAD's energies favour large dipoles more than r²SCAN's do, so it probably exaggerates differences between layers. The slab's free faces can set its gap. The melt's height is fixed by an assumed volume for each oxide, which the added thickness mostly repeats.", "note": "This is one small glass. Its step scatters from glass to glass by 0.6 to 1.2 V, depending on the layer, so only the mean of many is a prediction. A state's shares are as our DFT code divides it among the atoms, and another division would give other shares.", "caution": "Some of these results are doubtful; see the notes after them.", "zero_of_the_shifts": "The blank only adds HfO₂ to HfO₂, which should shift nothing, yet its vacuum step lies 0.26 ± 0.05 V from that of the stack with no layer, for an unknown cause. So the zero of these shifts is unsure by about that much, and those from the blank were mostly more negative than the measured ones. This layer's mean shift is negative from the blank and positive from the stack with no layer, so the calculation doesn't show which way it moves a threshold.", "threshold_shift_of_all_cells_V": {"mean": -0.199, "standard_error": 0.074, "cells": 127, "mean_from_the_stack_with_no_layer": 0.061}, "r2SCAN": {"vacuum_step_hafnia_less_silica_eV": -1.521, "slab_gap_eV": 3.842, "highest_filled_state_shares": {"O": 0.95, "Si": 0.04, "Hf": 0.0, "Ho": 0.01, "Ti": 0.0}, "lowest_empty_state_shares": {"O": 0.25, "Si": 0.01, "Hf": 0.05, "Ho": 0.05, "Ti": 0.64}, "threshold_shift_V": 0.787, "largest_force_left_eV_per_angstrom": 0.104, "dopants": {"Ho": {"effective_coordination_number": 5.49, "oxygen_bond_angstrom": 2.267, "share_of_its_oxygens_on_Si": 0.26, "share_of_its_oxygens_on_Hf": 0.67}, "Ti": {"effective_coordination_number": 4.26, "oxygen_bond_angstrom": 1.876, "share_of_its_oxygens_on_Si": 0.3, "share_of_its_oxygens_on_Hf": 0.5}}, "Si_O_Si_bridges": 45, "oxygens_on_one_Si": 6, "O_O_bonds": 0}, "structure_from_the_learned_potentials": {"cell_angstrom": [10.5, 10.5, 29.0], "elements": "O O Si O O O O O O O Si O O O Si Si O O Si Si O O Si Si O O Si O Si Si O Si Si Si Si Si O Si Si O Si O Si O O O O O Si O O O O O O Si O O O O O O O Si O O Si O O O O O O Hf Hf Hf O O O Hf O O O O O Hf O O O Hf Hf Hf O O O Hf O O O O O Hf O O O O O O O Hf O O O O Hf O Hf O O Hf Hf O O O Hf O O O O O Hf O Hf Hf Hf Hf O Hf O O O Hf O Hf Ho Ho Ti Ho O O O Ho O O Ho Ho O O O Ti O O O O O", "tags": "101000101101001011110110100000111000111111111010111100001000001000010111221122212111221111121222212112122121221211111212211122222221111211122221111111111111111111111", "positions_angstrom": [[8.418, 8.861, 9.984], [10.096, 2.97, 6.026], [0.993, 9.849, 11.316], [10.276, 7.886, 8.15], [8.275, 9.634, 7.506], [0.673, 5.413, 7.268], [8.453, 5.284, 10.156], [6.567, 9.819, 5.361], [1.152, 6.396, 9.752], [1.044, 0.797, 12.087], [7.968, 6.648, 6.375], [10.17, 8.972, 18.034], [10.433, 0.871, 7.571], [6.603, 4.826, 8.367], [6.084, 8.742, 13.098], [10.237, 1.318, 6.016], [4.519, 3.87, 13.147], [9.649, 2.379, 12.982], [8.342, 1.999, 12.052], [1.596, 4.998, 10.402], [8.426, 7.992, 5.52], [3.428, 2.644, 11.126], [6.142, 4.059, 12.696], [3.906, 7.888, 7.925], [4.123, 6.65, 11.288], [9.047, 0.356, 5.392], [1.273, 0.52, 8.402], [5.052, 3.951, 6.546], [8.095, 9.594, 5.893], [8.754, 8.41, 8.458], [6.185, 4.543, 11.143], [5.025, 7.73, 10.584], [3.092, 2.769, 9.54], [2.573, 0.771, 5.862], [4.541, 2.48, 6.997], [5.128, 10.182, 6.027], [2.178, 8.919, 11.733], [0.691, 1.812, 13.283], [8.553, 9.345, 11.542], [5.2, 7.57, 13.868], [6.844, 5.414, 9.907], [5.378, 8.946, 11.637], [3.07, 3.598, 12.4], [2.581, 4.293, 9.331], [2.338, 4.98, 11.86], [2.347, 10.496, 7.298], [6.698, 4.998, 13.907], [4.578, 6.407, 7.777], [9.344, 3.944, 9.981], [0.262, 4.131, 10.726], [6.369, 6.944, 10.081], [8.564, 2.686, 10.608], [7.896, 7.128, 7.944], [5.435, 1.147, 6.708], [3.135, 2.264, 6.201], [9.962, 4.317, 6.989], [8.16, 0.418, 11.785], [4.354, 2.448, 8.603], [2.32, 7.533, 7.687], [6.473, 6.124, 6.018], [8.878, 5.3, 6.265], [1.109, 0.936, 5.181], [4.252, 8.479, 9.372], [0.96, 6.769, 8.162], [9.624, 3.639, 8.435], [4.681, 8.892, 6.912], [5.628, 5.337, 7.169], [1.862, 1.844, 9.108], [3.78, 10.468, 5.102], [10.113, 9.156, 11.88], [1.928, 2.898, 13.321], [0.911, 10.075, 9.678], [5.836, 5.627, 21.887], [7.091, 2.125, 23.468], [1.366, 5.464, 15.809], [6.222, 2.074, 19.852], [8.559, 5.629, 22.073], [5.837, 2.126, 21.886], [5.799, 0.376, 23.843], [3.575, 7.52, 18.297], [5.797, 7.382, 23.843], [7.538, 1.937, 18.224], [4.492, 0.178, 16.436], [2.046, 4.088, 19.437], [0.544, 3.878, 23.835], [9.676, 7.378, 22.361], [7.629, 9.061, 18.212], [9.917, 7.452, 20.206], [7.159, 4.029, 19.716], [3.607, 0.356, 18.53], [8.717, 0.264, 18.449], [7.093, 9.124, 23.468], [10.217, 2.135, 17.938], [3.312, 2.128, 22.082], [5.84, 9.123, 21.885], [9.674, 3.878, 22.36], [0.545, 0.377, 23.835], [7.923, 5.91, 17.146], [8.561, 9.127, 22.074], [2.29, 9.314, 17.982], [7.663, 8.513, 12.65], [4.423, 7.38, 22.373], [2.707, 5.875, 14.419], [8.241, 7.376, 23.891], [2.986, 3.878, 23.895], [2.018, 0.374, 19.976], [5.798, 3.88, 23.843], [4.685, 3.774, 20.198], [8.238, 3.878, 23.887], [1.836, 9.126, 23.468], [10.06, 3.815, 20.185], [0.544, 7.378, 23.835], [2.839, 4.364, 16.539], [5.002, 1.944, 18.256], [5.826, 5.557, 19.838], [4.72, 7.355, 20.263], [0.989, 2.192, 19.614], [0.587, 5.622, 21.879], [10.19, 5.732, 18.248], [1.837, 5.625, 23.467], [7.093, 5.628, 23.468], [2.012, 7.344, 19.753], [4.731, 0.459, 20.279], [8.846, 0.553, 16.373], [9.674, 0.378, 22.362], [3.309, 9.13, 22.082], [2.985, 0.378, 23.897], [3.31, 5.629, 22.081], [0.584, 2.126, 21.88], [8.24, 0.376, 23.89], [4.425, 0.378, 22.374], [10.008, 0.362, 20.055], [8.782, 7.329, 18.405], [0.921, 9.146, 19.707], [6.244, 9.002, 19.822], [4.426, 3.88, 22.371], [2.458, 2.013, 18.142], [3.755, 3.642, 18.102], [7.23, 7.082, 19.699], [0.586, 9.123, 21.88], [8.557, 2.127, 22.074], [1.838, 2.127, 23.467], [2.984, 7.378, 23.896], [0.854, 5.641, 19.828], [1.019, 8.655, 16.14], [6.253, 1.841, 16.339], [4.495, 9.161, 15.395], [8.603, 5.255, 15.204], [7.285, 0.28, 20.041], [5.328, 3.73, 16.501], [2.791, 8.958, 14.79], [4.702, 5.533, 15.398], [5.853, 9.924, 14.198], [10.356, 6.871, 15.365], [8.744, 3.944, 18.273], [3.038, 7.418, 12.901], [4.483, 5.646, 18.312], [0.518, 1.266, 14.809], [7.005, 2.646, 12.757], [9.795, 2.071, 16.018], [4.812, 9.135, 18.509], [4.598, 7.599, 16.439], [10.436, 4.033, 15.671], [1.992, 6.933, 17.058], [8.192, 3.088, 15.925]]}, "structure_after_r2SCAN": {"cell_angstrom": [10.5, 10.5, 29.0], "elements": "O O Si O O O O O O O Si O O O Si Si O O Si Si O O Si Si O O Si O Si Si O Si Si Si Si Si O Si Si O Si O Si O O O O O Si O O O O O O Si O O O O O O O Si O O Si O O O O O O Hf Hf Hf O O O Hf O O O O O Hf O O O Hf Hf Hf O O O Hf O O O O O Hf O O O O O O O Hf O O O O Hf O Hf O O Hf Hf O O O Hf O O O O O Hf O Hf Hf Hf Hf O Hf O O O Hf O Hf Ho Ho Ti Ho O O O Ho O O Ho Ho O O O Ti O O O O O", "tags": "101000101101001011110110100000111000111111111010111100001000001000010111221122212111221111121222212112122121221211111212211122222221111211122221111111111111111111111", "positions_angstrom": [[8.428, 8.828, 9.968], [10.096, 2.97, 6.026], [1.114, 9.686, 11.231], [10.276, 7.886, 8.15], [8.275, 9.634, 7.506], [0.673, 5.413, 7.268], [8.45, 5.23, 10.19], [6.567, 9.819, 5.361], [1.128, 6.373, 9.748], [1.151, 0.719, 11.828], [7.968, 6.648, 6.375], [10.492, 8.033, 17.927], [10.433, 0.871, 7.571], [6.603, 4.826, 8.367], [6.202, 8.712, 13.0], [10.237, 1.318, 6.016], [4.557, 3.691, 13.082], [9.719, 2.292, 12.84], [8.391, 1.876, 11.948], [1.575, 4.961, 10.35], [8.426, 7.992, 5.52], [3.384, 2.652, 11.104], [6.173, 3.872, 12.62], [3.906, 7.888, 7.925], [4.182, 6.637, 11.22], [9.047, 0.356, 5.392], [1.273, 0.52, 8.402], [5.052, 3.951, 6.546], [8.095, 9.594, 5.893], [8.754, 8.41, 8.458], [6.182, 4.495, 11.126], [5.079, 7.752, 10.56], [3.076, 2.759, 9.52], [2.573, 0.771, 5.862], [4.541, 2.48, 6.997], [5.128, 10.182, 6.027], [2.236, 8.725, 11.776], [0.735, 1.637, 13.065], [8.645, 9.238, 11.518], [5.241, 7.513, 13.625], [6.849, 5.393, 9.907], [5.529, 8.991, 11.542], [3.041, 3.572, 12.408], [2.561, 4.279, 9.275], [2.342, 4.958, 11.804], [2.347, 10.496, 7.298], [6.737, 4.65, 13.935], [4.578, 6.407, 7.777], [9.341, 3.898, 9.976], [0.261, 4.09, 10.724], [6.41, 6.928, 10.077], [8.591, 2.586, 10.519], [7.896, 7.128, 7.944], [5.435, 1.147, 6.708], [3.135, 2.264, 6.201], [9.962, 4.317, 6.989], [8.24, 0.297, 11.765], [4.354, 2.448, 8.603], [2.32, 7.533, 7.687], [6.473, 6.124, 6.018], [8.878, 5.3, 6.265], [1.109, 0.936, 5.181], [4.273, 8.485, 9.362], [0.96, 6.769, 8.162], [9.624, 3.639, 8.435], [4.681, 8.892, 6.912], [5.628, 5.337, 7.169], [1.833, 1.844, 9.111], [3.78, 10.468, 5.102], [10.21, 9.044, 11.792], [1.878, 2.807, 13.264], [1.036, 9.942, 9.599], [6.254, 4.679, 21.639], [7.509, 1.177, 23.221], [1.482, 4.614, 15.71], [6.612, 1.16, 19.569], [8.977, 4.681, 21.826], [6.255, 1.178, 21.639], [6.217, -0.572, 23.596], [3.897, 6.617, 18.104], [6.215, 6.434, 23.595], [7.872, 0.985, 17.874], [4.626, -0.616, 16.33], [2.411, 3.167, 19.224], [0.962, 2.93, 23.587], [10.093, 6.429, 22.114], [7.977, 8.119, 17.981], [10.299, 6.491, 19.995], [7.543, 3.069, 19.49], [3.937, -0.552, 18.352], [9.099, -0.654, 18.224], [7.511, 8.176, 23.221], [10.51, 1.17, 17.8], [3.729, 1.18, 21.835], [6.257, 8.174, 21.637], [10.091, 2.929, 22.113], [0.963, -0.571, 23.588], [8.144, 4.867, 17.122], [8.979, 8.178, 21.827], [2.605, 8.391, 17.818], [7.767, 8.385, 12.598], [4.841, 6.432, 22.125], [2.79, 5.238, 14.304], [8.658, 6.428, 23.644], [3.403, 2.93, 23.647], [2.392, -0.543, 19.806], [6.215, 2.932, 23.596], [5.056, 2.89, 19.924], [8.656, 2.929, 23.639], [2.254, 8.178, 23.221], [10.441, 2.889, 19.962], [0.961, 6.429, 23.588], [2.996, 3.521, 16.368], [5.325, 1.058, 18.04], [6.22, 4.626, 19.546], [5.088, 6.392, 19.993], [1.327, 1.25, 19.4], [1.005, 4.673, 21.631], [10.538, 4.818, 18.051], [2.255, 4.677, 23.219], [7.51, 4.679, 23.22], [2.398, 6.418, 19.574], [5.15, -0.503, 20.038], [9.455, -0.534, 16.169], [10.092, -0.57, 22.115], [3.727, 8.182, 21.835], [3.402, -0.57, 23.65], [3.727, 4.681, 21.833], [1.002, 1.177, 21.633], [8.658, -0.572, 23.642], [4.843, -0.57, 22.126], [10.386, -0.576, 19.857], [9.11, 6.378, 18.24], [1.294, 8.227, 19.526], [6.602, 8.112, 19.57], [4.843, 2.932, 22.124], [2.77, 1.089, 17.929], [4.048, 2.716, 17.858], [7.601, 6.183, 19.554], [1.004, 8.175, 21.633], [8.975, 1.178, 21.827], [2.256, 1.179, 23.219], [3.401, 6.43, 23.648], [1.244, 4.729, 19.598], [1.169, 7.765, 16.082], [6.396, 0.892, 16.003], [4.596, 8.414, 15.256], [8.702, 4.337, 15.141], [7.675, -0.622, 19.789], [5.425, 2.751, 16.144], [2.853, 8.289, 14.766], [4.736, 4.677, 15.333], [6.063, 9.757, 14.233], [10.421, 5.99, 15.36], [9.186, 2.997, 18.11], [3.005, 7.048, 12.849], [4.862, 4.75, 17.962], [0.639, 0.809, 14.445], [7.018, 2.464, 12.599], [9.954, 1.175, 15.792], [5.152, 8.21, 18.264], [4.751, 6.795, 16.157], [10.478, 3.194, 15.85], [2.22, 6.045, 16.913], [8.336, 2.016, 15.452]]}, "notes_on_the_results": {"known_limit": "Where our DFT code holds a lanthanide's 4f shell in the core, it uses pslibrary's PAW files with an added f projector. That projector was set by agreement with VASP, so a repeat in VASP isn't wholly independent. "}, "run_times": ["melt and quench of 2 cells with the learned potential PET-MAD, 64 runs (165 atoms): 2,099 to 6,058 s each on 4 vCPUs (AMD EPYC, Intel Xeon).", "r²SCAN relaxation in our DFT code, 128 runs (165 atoms): 140 to 911 s each on 16 vCPUs (AMD EPYC, Intel Xeon).", "HSE06 single point in our DFT code, 4 runs (165 atoms): 481 to 736 s each on 16 vCPUs (AMD EPYC)."]}